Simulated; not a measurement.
{"fragment": "CCHCHCHCCHCH2CO", "formula": "C8H6O", "face": "Rh(211)", "about": "Part of a network of reactions for the thermal atomic layer deposition of Rh on itself. The slab was cut from the crystal at rev-vdW-DF2's lattice (a = 3.811 Å), and is 8.4 Å thick, with its lowest 50% of atoms held. It has (111) terraces three atoms wide, between (100) steps. In rev-vdW-DF2's tests of this slab with Cl, CO and an adatom, a finer k-mesh than the energies' moved an energy of adsorption by up to 0.02 eV (1.3%), a wider cell (where the site was the same) by 0.006 eV (0.4%), and more held layers by 0.03 eV (1.7%), where the percentages are of those energies' mean size. The clean slab has no moment in rev-vdW-DF2, but r²SCAN+rVV10 has a magnetic state that is 2 meV an atom lower, which isn't used.", "method": "Plane-wave PAW DFT. rev-vdW-DF2 made the structures and vibrations, from starts that learned potentials proposed, and r²SCAN+rVV10, optB88-vdW and RPBE are single points on those structures. optB88-vdW is close kin to rev-vdW-DF2, so their agreement shows little, and RPBE has no dispersion, so it binds large fragments too weakly. A star marks what is adsorbed. Each fragment is alone in its cell on a clean face, where a film that grows is crowded and rough. Energies are electronic, with no zero-point energy unless they say so. The slab is Rh72, with its lowest 36 atoms held, in a cell of 1.07 nm² by 25 Å, with a dipole correction. Its k-mesh is 2×2 shifted for structures and 3×3 for energies, which are extrapolated from a Gaussian smearing of 0.2 eV. Each energy had a search for lower electronic states. rev-vdW-DF2's also tested for a magnet, and the other methods have spin only where it found one. Free molecules and solids were relaxed in rev-vdW-DF2 too, in cells and meshes of their own, and each method has one cutoff for them and the slab. Atoms count as bonded within 1.22 times the sum of their covalent radii plus 0.1 Å, and hollows of different stacking aren't told apart. Wavenumbers are with the slab held still, so by the reduced mass the stretch of a bond to one of its atoms is too low, by up to about half where that atom is much the lighter.", "search": "The learned potential PET-MAD relaxed 112 starts, which were made by docking it at random sites. It then tried 96 changes to the lowest. Another learned potential relaxed 144 more starts. DFT relaxed 5 of the proposed structures.", "known_errors": ["Against 9 binding energies of H, O and small molecules on Ru, Rh and Ir, derived from measurements, the mean absolute error was 0.33 eV (29% of the mean size) in rev-vdW-DF2, 0.49 (43%) in r²SCAN+rVV10, 0.33 (29%) in optB88-vdW and 0.29 (25%) in RPBE. In rev-vdW-DF2, all of them were too strong. RPBE's error is mostly that of NH₃ and two alkanes, which it binds too weakly or not at all. In rev-vdW-DF2, 7 differences between them of over 0.2 eV (0.61 on average) were 25% off, and 100% had the right sign. So rev-vdW-DF2 missed our pass mark (0.2 eV and 25%, with differences under 50% off and 85% right in sign). Trends between faces are barely tested. No measured case had a halogen, a precursor or a large ligand, or was on Mo or a compound.", "A random 75 early fragments were searched again, about three times as hard and from another seed. In rev-vdW-DF2 that found a state over 0.1 eV lower (3% of a mean formation energy) in 6 of them, by at most 0.8 eV. The larger ones among them had had about 50 to 65 starts on PET-MAD, where later ones have 112."], "first_starts_that_became_something_else_on_PET-MAD": {"cyclo[C(O)CH(CHC)CHCCHCH2]*": 2, "CCHCHCCCHCH2CO* + H*": 1, "CH2CHCCHCHCHC* + CO*": 1, "cyclo[C(CHCHCHC)CHCH2CO]*": 1, "others": 4}, "formation_energy_eV": {"reaction": "8 CH4(g) + H2O(g) → CCHCHCHCCHCH2CO* + 14 H2(g)", "rev-vdW-DF2": 6.88, "r²SCAN+rVV10": 7.66, "optB88-vdW": 7.05, "RPBE": 10.37, "range": "3.49 eV, 44% of their mean size (0.78 eV without RPBE)", "signs": "agree"}, "in_rev-vdW-DF2": {"bonded": "C to 3 Rh; C to 1 Rh (×4); C to 2 Rh (×2); O to 1 Rh", "bonds_to_the_slab_Å": {"C1–Rh(s)": [1.97, 2.0, 2.04], "C2–Rh(s)": [2.29], "C4–Rh(s)": [2.19], "C6–Rh(s)": [2.16], "C8–Rh(s)": [2.05, 2.15], "C9–Rh(s)": [2.09], "C14–Rh(s)": [2.05, 2.11], "O15–Rh(s)": [2.15]}, "own_bonds_Å": {"C1–C2": 1.44, "C2–C4": 1.43, "C4–C6": 1.46, "C6–C8": 1.47, "C8–C9": 1.48, "C9–C11": 1.53, "C11–C14": 1.52, "C14–O15": 1.28}, "bader_charge_e": -0.97, "bader_charges_e": {"C1": -0.32, "C2": -0.07, "C4": -0.07, "C6": -0.09, "C8": -0.18, "C9": -0.07, "C11": 0.04, "C14": 0.56, "O15": -1.02}, "work_function_eV": {"clean": 5.15, "with_it": 4.55}, "d_band_centre_of_the_bonded_atoms_when_clean_eV": -1.75, "largest_move_of_a_slab_atom_Å": 0.41, "wavenumbers_cm-1": "134 163 191 221 275 288 316 344 353 362 395 432 459 517 530 543 592 625 745 760 799 847 881 889 912 932 988 1007 1062 1100 1118 1155 1186 1253 1295 1317 1335 1369 1381 2858 2934 2936 2943 3017 3047", "poses_and_their_eV_above_it_on_the_structures_mesh": [["C to 3 Rh; C to 1 Rh (×4); C to 2 Rh (×2); O to 1 Rh", 0.0], ["C to 3 Rh; C to 1 Rh (×4); C to 2 Rh (×2); O to 1 Rh", 0.05], ["C to 3 Rh; C to 1 Rh (×4); C to 2 Rh (×2); O to 1 Rh", 0.16], ["C to 3 Rh (×2); C to 1 Rh (×3); C to 2 Rh (×2); H to 1 Rh; O to 1 Rh", 0.4], ["C to 3 Rh; C to 1 Rh (×4); C to 2 Rh (×2); H to 1 Rh; O to 1 Rh", 0.6]], "structure_Å": "C1 0.00 0.00 0.28; C2 -0.58 -0.92 1.23; H3 0.10 -1.60 1.75; C4 -1.92 -0.80 1.74; H5 -2.17 -1.37 2.63; C6 -2.79 0.32 1.42; H7 -3.49 0.58 2.24; C8 -2.35 1.49 0.64; C9 -2.63 2.83 1.23; H10 -3.64 2.95 1.65; C11 -1.49 3.17 2.18; H12 -1.58 4.19 2.61; H13 -1.46 2.46 3.03; C14 -0.20 3.06 1.38; O15 0.97 3.03 1.90; Rh(s) -0.72 -0.61 -1.48; Rh(s) 1.75 0.24 -0.60; Rh(s) -0.48 1.88 -0.35; Rh(s) -2.07 -2.25 0.10; Rh(s) -4.20 -0.58 0.05; Rh(s) -2.87 1.20 -1.32; Rh(s) -2.50 3.77 -0.63; Rh(s) -0.06 4.57 0.00; Rh(s) 2.09 2.83 0.08"}, "run_times": ["a search for a fragment's poses with the learned potential PET-MAD (87 atoms): 1,372 s on 16 vCPUs (Intel Xeon).", "relaxations with a learned potential, and not DFT (87 atoms): 37 s on one shared H100.", "rev-vdW-DF2 relaxation of a slab, 6 runs (72 to 87 atoms): 34 to 295 s each on 16 vCPUs (AMD EPYC, Intel Xeon).", "rev-vdW-DF2 single point on a slab, with a search for lower electronic states, 3 runs (72 to 87 atoms): 25 to 415 s each on 16 vCPUs (AMD EPYC).", "r²SCAN+rVV10 single point on a slab, with a search for lower electronic states, 2 runs (72 to 87 atoms): 122 to 172 s each on 16 vCPUs (AMD EPYC).", "optB88-vdW single point on a slab, with a search for lower electronic states, 2 runs (72 to 87 atoms): 38 to 60 s each on 16 vCPUs (AMD EPYC).", "RPBE single point on a slab, with a search for lower electronic states, 2 runs (72 to 87 atoms): 29 to 54 s each on 16 vCPUs (AMD EPYC).", "rev-vdW-DF2 force constants of an adsorbate by finite differences in the DFT code, 3 runs (87 atoms): 526 to 886 s each on 16 vCPUs (AMD EPYC)."]}